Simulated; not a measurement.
{"formula": "La3Mg7Pt4", "space_group": "C2/m", "property": "orbital make-up of the electronic states", "method": {"name": "r²SCAN, with Löwdin's projections of the states", "program": "our DFT code", "known_error": "In our tests on 61 crystals, our DFT code and VASP agreed within 0.05 eV on a centre and 1 point on a share nine times in ten, but another choice of orbitals often changes a share by 10 to 60% of itself, and typically moves a centre by 0.1 eV, or by 0.3 for an early metal's d and 0.7 for a metal's p."}, "notes": ["Our DFT code projects the states on free atoms' orbitals, made orthogonal by Löwdin's method, and our own script averages over energy, so counts and shares are approximate.", "A shell's centre is the mean energy of the middle 80% of its filled states, over all its element's atoms, and its marks are the means around their 10% and 90% points. Its count includes its share of the bonds, so a formally empty shell has one too.", "Energies are from the Fermi level, and states are counted down to −12 eV, or −17 for La 5d. A shell may have gaps between its marks, so its centre is a mean and needn't be a level. Weight in a distant band can pull a mark far out, and the centre too.", "Densities of states are of both spins, and are converged to about 5%, except beside narrow peaks and in dips. Those at the Fermi level are averaged over about 0.1 eV, so beside a steep edge they take in its tail.", "The d shell of La is wide enough to take in part of the neighbours' states, so its weight in the filled states and at the Fermi level can be too high.", "The f shell of La is empty in the free atom, so its count is mixed in from other states, and its weight in the filled states and at the Fermi level depends much on the projection.", "These states are calculated without spin–orbit coupling, which would split Pt 5d."], "caution": "Some of these results are doubtful; see the notes after them.", "structure": {"cell": {"a": 16.433, "b": 4.325, "c": 10.573, "beta": 123.87}, "sites": [["La", "2a", 0, 0, 0], ["La", "4i", 0.3018, 0, 0.2847], ["Mg", "2c", 0, 0, 0.5], ["Mg", "4i", 0.1687, 0, 0.4303], ["Mg", "4i", 0.321, 0, 0.9893], ["Mg", "4i", 0.4869, 0, 0.704], ["Pt", "4i", 0.1103, 0, 0.8205], ["Pt", "4i", 0.3371, 0, 0.7386]], "relaxed_in": "r²SCAN", "starting_structure": "a calculated one from the Alexandria database"}, "values": {"filled_shells": {"La 5d": {"electrons_per_atom": 2.5, "centre_eV": -2.39, "lower_mark_eV": -4.7, "upper_mark_eV": -0.3}, "La 4f": {"electrons_per_atom": 0.2, "centre_eV": -1.99, "lower_mark_eV": -3.8, "upper_mark_eV": -0.2}, "Pt 5d": {"electrons_per_atom": 9.3, "centre_eV": -3.43, "lower_mark_eV": -4.1, "upper_mark_eV": -2.7}}, "states_at_the_fermi_level_per_eV_per_atom": 0.62, "mean_states_per_eV_per_atom_in_ranges_from_the_fermi_level": {"−1.5 to 0 eV": 0.41, "−0.3 to 0 eV": 0.53, "0 to 0.3 eV": 0.65, "0 to 1.5 eV": 0.68}, "shares_at_the_fermi_level_percent": {"La 5d": 41, "Pt 5d": 8, "La 4f": 4, "the rest": 47}, "states_at_the_fermi_level_per_eV_per_atom_of_its_element": {"La 5d": 1.18, "La 4f": 0.13, "Pt 5d": 0.17}}, "ground_state": {"method": "r²SCAN", "program": "our DFT code", "energy_above_hull_meV_per_atom": 36, "magnetic_order": "none"}, "notes_on_the_results": {"notes": ["Within 1.5 eV of the Fermi level the density of states, per eV and atom and averaged over about 0.1 eV, is highest (0.81) at +1.15 eV. Within 1.5 eV of the Fermi level it is lowest (0.32) at −1.30 eV.", "The rest of the states lies in shells that aren't named, such as most elements' outer s, or in no orbital, as between the atoms. At the Fermi level it is so large that the named shells are a poor description. Most metals' empty p shells aren't projected on, so their neighbours' counts and shares take in part of that weight."]}, "run_times": {"this_property": ["Our DFT code, r²SCAN single point with density of states (14 atoms, 9×9×9 k-mesh, 16×16×16 k-mesh for the density of states): 3.8 min on 16 vCPUs (AMD EPYC)."]}}